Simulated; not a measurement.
{"formula": "Yb6RuO12", "space_group": "R-3", "property": "relaxed structure and formation energy", "method": {"name": "r²SCAN", "program": "our DFT code", "known_error": "On oxides and halides in our tests, it missed measured formation enthalpies by 0.07 eV per atom and volumes by 1% on average. Its competing phases and elements may have used any of our builds. Put on one zero, their energies agreed within 0.13 meV per atom in nine of ten, but about one magnetic run in fifty ended in another state."}, "notes": ["A learned potential took the relaxation's first steps, and DFT finished it. No distortion of lower symmetry was looked for, except any that an order of spins or orbitals brings, so the crystal may be unstable against one.", "The values with spin–orbit coupling rest on a further run, with no atom moved and the spins started along c. All the others leave it out. In our tests on six compounds, our DFT code and VASP differed by 0.01 eV per atom on average in the coupling's effect on the formation energy.", "The hull is built from a list of measured and predicted phases of these elements, in the same method. Most of those were relaxed by a learned potential and then loosely by DFT, which in a few left the potential's cell as it was.", "In our tests the cohesive energies of 22 transition metals missed by 0.4 eV per atom on average, and a compound carries its elements' errors in proportion.", "The states at the Fermi level are averaged over about 0.1 eV.", "A label such as O1 counts that element's sites, in the structure's order.", "The formation energy is relative to fcc Yb, hcp Ru and O₂ molecules.", "Our list of phases has no other structure of this formula, so none was compared.", "r²SCAN binds trivalent Yb too weakly, by about 0.6 eV for each Yb atom beyond its usual error, and divalent YbCl₂ by 0.4, in our tests against measurement. It also puts Yb's filled 4f levels too high, which narrows the gap of a compound of divalent Yb or closes it.", "The magnetic orders were compared without spin–orbit coupling, which is strong on Ru, and can change which is lowest.", "r²SCAN can give a metal moments that are too large, or that the real one lacks, and can choose the wrong order."], "caution": "Some of these results are doubtful; see the notes after them.", "structure": {"cell": {"a": 9.562, "c": 9.107}, "sites": [["Yb", "18f", 0.0466, 0.2579, 0.6495], ["Ru", "3a", 0, 0, 0], ["O", "18f", 0.0337, 0.2229, 0.4003], ["O", "18f", 0.042, 0.1942, 0.8897]], "relaxed_in": "r²SCAN", "before_relaxation": {"source": "a guess, made by putting other elements into another crystal's structure, and relaxing or resizing it with learned potentials", "space_group": "R-3", "cell": {"a": 9.569, "c": 9.122}, "sites": [["Yb", "18f", 0.0456, 0.2573, 0.6488], ["Ru", "3a", 0, 0, 0], ["O", "18f", 0.0325, 0.2231, 0.4], ["O", "18f", 0.0413, 0.1925, 0.8889]]}}, "values": {"formation_energy_eV_per_atom": -2.973, "energy_above_hull_meV_per_atom": 0, "cohesive_energy_eV_per_atom": 5.74, "band_gap_eV": 0.0, "states_at_fermi_level_per_eV_per_atom": 0.47, "unenhanced_sommerfeld_coefficient_mJ_per_K2_per_mol_of_atoms": 1.11, "density_g_per_cm3": 9.2, "volume_Å3_per_atom": 12.65, "magnetic_order": "ferromagnetic", "kind_of_order_is_decided_in_this_method": false, "net_moment_μB_per_formula_unit": 10.0, "formation_energy_with_spin_orbit_eV_per_atom": -3.018, "band_gap_with_spin_orbit_eV": 0.0, "states_at_fermi_level_with_spin_orbit_per_eV_per_atom": 0.55, "dimensions_of_bonding": 3, "is_polar": false, "nearest_neighbours_Å": {"Ru–O": 1.97, "Yb–O": 2.14}, "neighbours": {"Yb": "7 O at 2.14 to 2.50 Å", "Ru": "6 O at 1.97 Å [RuO₆ octahedron, angles 84 to 96°]", "O1": "4 Yb at 2.14 to 2.29 Å", "O2": "1 Ru at 1.97 Å and 3 Yb (1 at 2.26, 1 at 2.31 and 1 at 2.50 Å)"}, "shortest_distances_of_other_pairs_Å": {"Yb–Ru": 3.48, "Yb–Yb": 3.49}, "lowest_mixture_of_other_formulas": [{"formula": "Yb3RuO7", "space_group": "Cmcm", "share_of_atoms": 0.579, "formation_energy_eV_per_atom": -2.747, "structure_is_by_analogy": true}, {"formula": "Yb2O3", "space_group": "Ia-3", "share_of_atoms": 0.395, "formation_energy_eV_per_atom": -3.469, "structure_is_from": "the Materials Project"}, {"formula": "O2", "space_group": "C2/m", "share_of_atoms": 0.026, "formation_energy_eV_per_atom": -0.028, "structure_is_from": "the Materials Project"}], "energy_above_that_mixture_meV_per_atom": -13}, "notes_on_the_results": {"notes": ["Through its 7 O, Yb shares edges with 8 Yb and 1 Ru, and corners with 2 Yb and 1 Ru. Through its 6 O, Ru shares edges with 6 Yb, and corners with 6 Yb.", "The relaxed crystal is itself among the listed phases, one built by analogy with a form of Tm₆RuO₁₂.", "The magnetic order is undecided, since the lowest states are too close to rank with confidence.", "Its Fermi level lies about 0.2 eV below a gap of about 0.4 eV, with 1 hole between them for every 19 atoms.", "With an open 4f shell on Yb, the crystal may really have a gap: in our tests r²SCAN left none in NaYbS₂, to which HSE06 gave 2.2 eV."]}, "run_times": {"relaxation_and_ground_state": ["The learned potential PET-MAD, first guess at the structure, which DFT may not use (19 atoms): 16 s on 4 vCPUs (AMD EPYC).", "Our DFT code, r²SCAN single point, 2 runs (19 atoms): 18 s (128 k-points, light settings) and 30 s (54 k-points, spin-polarised) on 4 vCPUs (Intel Xeon).", "Our DFT code, r²SCAN single point, 20 runs (spin-polarised): from 13 s (19 atoms, 128 k-points, light settings) to 2.8 min (19 atoms, 432 k-points) on 16 vCPUs (Intel Xeon), summing to 15 min.", "Our DFT code, r²SCAN relaxation, 4 runs (spin-polarised): from 37 s to 2.5 min (both of those: 19 atoms, 160 k-points, 5 steps) on 16 vCPUs (Intel Xeon), summing to 5.5 min.", "Our DFT code, r²SCAN single point with band energies, 2 runs (19 atoms, 432 k-points, spin-polarised): 30 s (bands at 8 k-points) and 78 s (bands at 178 k-points) on 16 vCPUs (Intel Xeon).", "Our DFT code, r²SCAN single point with density of states (19 atoms, 100 k-points, 800-point k-mesh for the density of states, spin-polarised): 33 s on 16 vCPUs (Intel Xeon).", "Our DFT code, r²SCAN+SOC single point with density of states (19 atoms, 100 k-points, 800-point k-mesh for the density of states): 2.1 min on 16 vCPUs (Intel Xeon).", "Together these used 6.7 vCPU-hours."]}}